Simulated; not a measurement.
{"formula": "Er2Pd2Pb", "space_group": "P4/mbm", "property": "plasma frequency and Fermi velocity", "method": {"name": "r²SCAN", "program": "Our DFT code and BoltzTraP2 26.3.1", "known_error": "In our tests on 28 metals, its plasma frequencies missed the measured ones by 13% in the median and were mostly too high, most of all in the magnets Fe and FeSn, at 1.7 and 2.6 times the measured."}, "notes": ["BoltzTraP2 interpolated the bands from 637 irreducible k-points. The sums over the Fermi surface are at 300 K, without spin–orbit coupling. The plasma frequency is Drude's, unscreened. All electrons are taken to have one mean free path λ, which isn't calculated. Correlations that make electrons heavier are left out.", "The remaining notes are on the crystal's structure and ground state.", "Er is calculated as trivalent, with its 4f electrons held in the core, so their moment and levels are left out. Its PAW file is pslibrary's, regenerated with an added f projector that was set by agreement with VASP.", "The ground state's values with spin–orbit coupling are our DFT code's without it, plus the changes that VASP finds in r²SCAN, since our DFT code can't add it with our PAW files that hold 4f electrons in the core."], "values": {"plasma_frequency_eV": 4.45, "rms_fermi_velocity_1e5_m_per_s": 5.83, "resistivity_times_mean_free_path_1e-16_ohm_m2": 15.8, "lowest_plasma_frequency_eV": 3.8, "highest_plasma_frequency_eV": 5.52, "resistivity_times_mean_free_path_along_best_axis_1e-16_ohm_m2": 11.9, "resistivity_times_mean_free_path_along_worst_axis_1e-16_ohm_m2": 18.8}, "structure": {"cell": {"a": 7.789, "c": 3.572}, "sites": [["Er", "4g", 0.1714, 0.6714, 0], ["Pd", "4h", 0.3744, 0.8744, 0.5], ["Pb", "2b", 0, 0, 0.5]], "relaxed_in": "r²SCAN", "starting_structure": "a measured one from the Crystallography Open Database"}, "ground_state": {"method": "r²SCAN", "program": "our DFT code", "energy_above_hull_meV_per_atom": 0, "magnetic_order_without_4f_moments": "none"}, "notes_on_the_results": {"notes": ["The plasma frequency is 3.80 eV in the ab plane and 5.52 along c, with a root mean square of 4.45. On their own k-mesh, these sums have 0.48 states per eV and atom at the Fermi level.", "The resistivity times λ is 18.8 × 10⁻¹⁶ Ω m² in the ab plane and 11.9 along c, with a harmonic mean of 15.8."]}, "run_times": {"this_property": ["Our DFT code, r²SCAN single point with band energies (10 atoms, 275 k-points, bands at 48 k-points): 24 s on 4 vCPUs (AMD EPYC).", "Our DFT code, r²SCAN single point with band energies, 6 runs (10 atoms, 275 k-points): from 13 s (bands at 252 k-points) to 25 s (bands at 637 k-points) on 16 vCPUs (AMD EPYC), summing to 1.7 min.", "BoltzTraP2, band interpolation and Boltzmann transport, 4 runs (10 atoms): from 5 s (8 bands, 48 irreducible k-points) to 13 s (9 bands, 252 irreducible k-points) on 4 vCPUs (Intel Xeon), summing to 32 s.", "Together these used 31 vCPU-minutes."]}}